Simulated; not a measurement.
{"formula": "Y2ScCrS6", "space_group": "P2_1/c", "property": "magnetic ground state among collinear orders", "method": {"name": "r²SCAN", "program": "dft", "known_error": "On insulators without a U in our tests, it told rightly whether a magnet has a net moment or is an antiferromagnet in 124 of 135, missed measured ordered moments by 0.4 μB on average, and gave an order to 9 of 22 that really have none. Its competing phases and elements may have used one too. Put on one zero, their energies agreed within 0.13 meV per atom in nine of ten, but about one magnetic run in fifty ended in another state."}, "notes": ["The moments are spins alone, and a site's is that within a sphere whose radius is about 0.4 of its atom's shortest bond."], "caution": "Some of these results are doubtful; see the notes after them.", "structure": {"cell": {"a": 6.299, "b": 6.89, "c": 11.112, "beta": 123.37}, "sites": [["Y", "4e", 0.2931, 0.1009, 0.7538], ["Sc", "2a", 0, 0, 0], ["Cr", "2d", 0.5, 0, 0.5], ["S", "4e", 0.1251, 0.0384, 0.2591], ["S", "4e", 0.2491, 0.6801, 0.0642], ["S", "4e", 0.3929, 0.1928, 0.0634]], "relaxed_in": "r²SCAN", "starting_structure": "a calculated one from the Alexandria database"}, "values": {"magnetic_order": "antiferromagnetic", "kind_of_order_is_decided_in_this_method": true, "net_moment_μB_per_formula_unit": 0.0, "site_moments_μB": {"Cr": [2.7, -2.7]}, "list_of_orders": [{"order": "the ground state's order (spins opposed in all of the Cr–Cr pairs at 6.30 Å, half at 6.54 Å and none at 6.89 Å)", "energy_meV_per_magnetic_atom": -1.7}, {"order": "spins opposed in all of the Cr–Cr pairs at 6.30 Å, all at 6.54 Å and none at 6.89 Å", "energy_meV_per_magnetic_atom": -1.5}, {"order": "spins opposed in all of the Cr–Cr pairs at 6.30 Å, none at 6.54 Å and none at 6.89 Å", "energy_meV_per_magnetic_atom": -1.0}, {"order": "spins opposed in none of the Cr–Cr pairs at 6.30 Å, all at 6.54 Å and none at 6.89 Å", "energy_meV_per_magnetic_atom": -1.0}, {"order": "parallel spins", "energy_meV_per_magnetic_atom": 0}]}, "ground_state": {"method": "r²SCAN", "program": "dft", "energy_above_hull_meV_per_atom": 18}, "notes_on_the_results": {"notes": ["By their coarse meshes of k-points, the list's energies can be several meV off.", "Spins are opposed in all of the Cr–Cr pairs at 6.30 Å and in half at 6.54 Å. The spins form (1 0 −1) layers 3.1 Å apart, two up and two down. With its spins parallel, the net moment is 3.00 μB per formula unit, which counts the spin outside the spheres too.", "This is the lowest state found from nine collinear starts. The list's distances and energies, per Cr, are from rougher runs with fewer k-points, on the structure relaxed from parallel spins. With the full k-points, and relaxed only where that promised a gain, this state lies 1.6 meV per Cr below parallel spins. Relaxing this order promised next to no gain, so its structure is the one to which the parallel start relaxed. The list leaves out further states, from −0.2 up.", "Without a U, the gap in r²SCAN of a compound with moments on an open d shell can be several times too narrow."]}}